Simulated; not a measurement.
{"material": "amorphous Hf₆₉Al₂₆Y₅ oxide", "family": "amorphous high-κ oxides", "design": {"base": "Hf", "second": "Y", "second_percent": 5, "third": "Al", "third_percent": 26, "fourth": null, "fourth_percent": 0, "nitrogen": 0}, "nominal_atomic_percent": {"Al": 9.14, "Hf": 24.25, "O": 64.85, "Y": 1.76}, "method": "One cell of this glass, which learned potentials quenched from the melt and DFT then relaxed. One cell's values scatter about the glass's. Springs kept the hot anions from pairing. So fast a quench leaves more disorder than a real glass has, and the composition may really crystallise or unmix. VASP then calculated the cells in r²SCAN+rVV10 at one k-point, without spin. A cell counts as relaxed if no force is over 0.15 eV/Å. A learned potential proposes how the ions follow a strain or a field, and directions in which it slides are pinned. That can leave one cell's modulus a fifth too high. The moduli are Voigt's averages, an upper bound. Neighbours are counted within 1.32 times the cation's usual distance to its three nearest anions, and their means are over the cations. The mean bond length averages each kind of bond's median. The formation energy is from the elements' crystals and molecules, whose runs had their own cutoff and k-meshes, with no correction. The electrons' responses are plain r²SCAN's. The spectrum is of independent electrons on a finer mesh, with the empty bands raised by HSE06's shift. Tauc's line is fitted where α is 30,000 to 200,000 per cm, and no gap is given where it ends well below the cells' lowest transitions. The index is at 633 nm, from ε∞ in a finite field, with that spectrum's dispersion.", "check_against_measurements": {"summary": "Against measurements on dense films and bulk glasses of oxides and oxynitrides, this method's mean error, and its root-mean-square error in a change, were: density 1% low and 5% (45 cases); Young's modulus 18% low and 21% (29 cases); index 1% high and 3% (34 cases); dielectric constant κ 3% low and 37% (76 cases); Tauc gap 13% low and 23% (31 cases, and 1 with no value). Over amorphous materials of all sorts, they were 1% high and 2% for 50 bond lengths, and 1% high and 13% for 53 coordination numbers. No formation energy or thermal conductivity was compared.", "properties": {"density": {"bar": "met", "least_change_taken_as_resolved": "12%"}, "Young's modulus": {"bar": "missed, with an error in a change of 21% (23% among films), against a bar of 11% and 64% for predicting no change", "least_change_taken_as_resolved": "26%"}, "refractive index": {"bar": "missed, with an error in a change of 4.1% among films, against a bar of 3.5% and 19% for predicting no change", "least_change_taken_as_resolved": "7%"}, "dielectric constant κ": {"bar": "missed, with an error in a change of 37% (45% among films), against a bar of 15% and 90% for predicting no change", "least_change_taken_as_resolved": "57%"}, "Tauc gap": {"bar": "missed, with an error in a change of 23%, against a bar of 9% and 39% for predicting no change", "least_change_taken_as_resolved": "26%"}, "mean bond length": {"bar": "missed, with an error in a change of 2.7% among films, against a bar of 2% and 22% for predicting no change", "least_change_taken_as_resolved": "4%"}, "mean coordination number": {"bar": "missed, with an error in a change of 13% (15% among films), against a bar of 10% and 69% for predicting no change", "least_change_taken_as_resolved": "17%"}}}, "atoms_in_the_cell": {"Al": 8, "Hf": 24, "O": 63, "Y": 2}, "density_g_per_cm3": 8.192, "youngs_modulus_gpa": 165.198, "mean_coordination": 6.176, "mean_bond_length_angstrom": 2.075, "formation_energy_ev_per_atom": -3.624, "bulk_modulus_gpa": 119.306, "shear_modulus_gpa": 65.078, "failures": [], "structure_from_the_learned_potential": {"cubic_cell_side_angstrom": 10.518, "positions_angstrom": {"Al": [[8.9, 0.481, 0.095], [7.513, 5.104, 5.804], [2.121, 0.669, 3.502], [0.574, 1.289, 5.64], [2.161, 3.155, 1.115], [6.099, 5.469, 0.246], [2.409, 9.008, 2.027], [5.962, 10.3, 7.635]], "Hf": [[6.911, 2.299, 4.976], [7.022, 7.802, 8.114], [6.65, 7.841, 4.853], [5.839, 10.516, 3.158], [1.689, 6.354, 7.492], [2.252, 6.42, 0.481], [1.672, 4.287, 4.111], [9.896, 8.079, 0.076], [4.503, 0.623, 0.24], [10.07, 3.885, 6.902], [9.986, 6.777, 5.126], [4.425, 5.614, 2.596], [9.206, 9.747, 4.123], [3.872, 3.819, 9.149], [10.364, 4.157, 10.095], [6.85, 8.202, 1.095], [4.014, 1.827, 6.305], [9.808, 9.343, 7.515], [3.368, 7.908, 4.587], [9.979, 2.229, 2.836], [4.524, 5.057, 5.979], [6.971, 2.975, 1.34], [1.408, 1.075, 8.886], [3.295, 9.056, 8.17]], "O": [[7.631, 0.699, 3.995], [2.96, 2.263, 8.132], [6.672, 6.944, 9.911], [8.087, 3.356, 6.288], [10.204, 3.772, 1.604], [9.424, 0.693, 1.767], [0.116, 5.494, 3.629], [4.227, 5.706, 0.289], [3.32, 3.57, 5.287], [5.459, 4.044, 2.092], [5.82, 3.889, 9.83], [8.711, 7.38, 1.449], [5.635, 0.924, 9.153], [0.059, 2.921, 4.876], [8.073, 3.119, 3.089], [3.25, 7.418, 2.166], [1.376, 9.909, 7.678], [0.547, 4.987, 8.354], [9.034, 5.624, 6.56], [2.545, 4.692, 2.182], [8.182, 9.413, 0.222], [5.06, 3.462, 7.32], [9.089, 3.543, 8.691], [2.168, 9.263, 3.786], [4.163, 10.47, 7.027], [3.154, 7.711, 6.548], [6.428, 6.213, 6.757], [7.917, 1.892, 10.377], [7.976, 6.167, 4.372], [1.001, 5.185, 5.924], [5.261, 8.812, 8.737], [5.092, 1.467, 4.437], [6.377, 1.302, 6.662], [9.745, 0.124, 5.946], [6.146, 6.487, 1.887], [7.749, 9.761, 8.014], [6.126, 8.801, 6.452], [9.167, 7.736, 8.726], [2.915, 10.361, 9.723], [0.424, 7.74, 6.653], [5.342, 9.501, 1.325], [5.13, 6.551, 4.44], [2.333, 1.134, 5.236], [8.586, 8.389, 5.681], [4.926, 9.063, 4.188], [0.152, 6.125, 0.279], [0.467, 2.027, 7.297], [10.148, 10.401, 9.444], [6.117, 4.203, 4.987], [7.782, 4.708, 0.627], [0.309, 0.561, 3.844], [2.319, 7.381, 9.186], [3.029, 0.162, 1.995], [3.432, 5.301, 7.726], [3.594, 2.461, 0.294], [7.312, 8.916, 3.181], [0.849, 2.312, 10.412], [10.195, 8.167, 3.664], [5.798, 1.382, 1.691], [1.226, 8.416, 0.896], [2.051, 4.454, 10.251], [1.677, 2.4, 2.753], [2.968, 5.88, 4.409]], "Y": [[7.042, 2.632, 8.423], [8.833, 5.483, 2.389]]}}, "structure_relaxed_by_dft": {"cubic_cell_side_angstrom": 10.484, "positions_angstrom": {"Al": [[8.903, 0.463, 0.115], [7.473, 5.085, 5.773], [2.142, 0.668, 3.51], [0.581, 1.265, 5.634], [2.099, 3.157, 1.112], [6.106, 5.44, 0.249], [2.437, 8.979, 2.024], [5.936, 10.27, 7.599]], "Hf": [[6.868, 2.314, 4.909], [7.023, 7.784, 8.077], [6.641, 7.836, 4.828], [5.78, 0.005, 3.139], [1.653, 6.319, 7.499], [2.233, 6.386, 0.504], [1.684, 4.255, 4.111], [9.875, 8.079, 0.062], [4.489, 0.629, 0.234], [10.027, 3.861, 6.874], [9.952, 6.76, 5.117], [4.432, 5.58, 2.605], [9.178, 9.732, 4.047], [3.871, 3.826, 9.163], [10.242, 4.153, 10.078], [6.809, 8.184, 1.059], [4.016, 1.842, 6.312], [9.782, 9.327, 7.469], [3.354, 7.873, 4.577], [9.958, 2.216, 2.845], [4.493, 5.082, 5.997], [6.983, 2.961, 1.297], [1.419, 1.074, 8.868], [3.286, 9.009, 8.149]], "O": [[7.576, 0.682, 3.989], [2.948, 2.27, 8.121], [6.657, 6.899, 9.858], [8.055, 3.345, 6.22], [10.246, 3.763, 1.637], [9.363, 0.62, 1.824], [0.139, 5.478, 3.638], [4.212, 5.648, 0.25], [3.301, 3.571, 5.314], [5.491, 4.042, 2.045], [5.845, 3.843, 9.839], [8.672, 7.396, 1.43], [5.617, 0.939, 9.114], [0.055, 2.891, 4.856], [8.056, 3.105, 3.073], [3.262, 7.379, 2.167], [1.379, 9.895, 7.63], [0.494, 4.965, 8.351], [8.992, 5.608, 6.533], [2.553, 4.673, 2.184], [8.118, 9.394, 0.169], [5.053, 3.487, 7.34], [9.025, 3.518, 8.628], [2.167, 9.236, 3.776], [4.132, 10.431, 7.013], [3.158, 7.642, 6.541], [6.402, 6.199, 6.734], [7.967, 1.89, 10.333], [7.936, 6.146, 4.342], [1.001, 5.152, 5.924], [5.253, 8.793, 8.728], [5.043, 1.499, 4.385], [6.296, 1.321, 6.608], [9.707, 0.119, 5.897], [6.13, 6.457, 1.853], [7.736, 9.773, 7.962], [6.102, 8.778, 6.44], [9.135, 7.715, 8.68], [2.901, 10.319, 9.701], [0.433, 7.722, 6.628], [5.287, 9.466, 1.307], [5.114, 6.549, 4.416], [2.334, 1.136, 5.242], [8.554, 8.361, 5.656], [4.908, 9.044, 4.198], [0.128, 6.12, 0.301], [0.447, 2.0, 7.282], [10.155, 10.304, 9.458], [6.054, 4.207, 4.968], [7.867, 4.689, 0.587], [0.332, 0.553, 3.829], [2.279, 7.361, 9.174], [3.076, 0.169, 2.019], [3.391, 5.279, 7.738], [3.55, 2.453, 0.309], [7.269, 8.891, 3.136], [0.787, 2.296, 10.374], [10.15, 8.127, 3.632], [5.817, 1.379, 1.656], [1.235, 8.392, 0.916], [2.004, 4.442, 10.233], [1.69, 2.38, 2.754], [2.968, 5.849, 4.412]], "Y": [[7.022, 2.603, 8.365], [8.854, 5.511, 2.373]]}}, "run_times": ["melt and quench on the learned potential PET-MAD-S 1.6 (with VASP's single points, to correct its pressure), 6 runs (97 to 102 atoms): 5,401 to 6,497 s each on 4 vCPUs (AMD EPYC).", "r²SCAN+rVV10 relaxation in VASP, 6 runs (97 to 102 atoms): 341 to 660 s each on 16 vCPUs (AMD EPYC, Intel Xeon).", "r²SCAN response to a field in VASP, 4 runs (97 to 102 atoms): 774 to 1,700 s each on 16 vCPUs (AMD EPYC, Intel Xeon).", "r²SCAN+rVV10 force constants in VASP, 4 runs (97 to 102 atoms): 429 to 878 s each on 16 vCPUs (AMD EPYC).", "r²SCAN+rVV10 elastic constants in VASP, 6 runs (97 to 102 atoms): 644 to 1,321 s each on 16 vCPUs (AMD EPYC, Intel Xeon).", "HSE06 levels in VASP, 4 runs (97 to 102 atoms): 141 to 222 s each on 16 vCPUs (AMD EPYC, Intel Xeon).", "r²SCAN optical spectrum in VASP, 4 runs (97 to 102 atoms): 385 to 1,108 s each on 16 vCPUs (AMD EPYC, Intel Xeon)."]}